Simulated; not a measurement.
{"formula": "La6AsP3S2", "space_group": "C2/m", "property": "orbital make-up of the electronic states", "method": {"name": "r²SCAN+rVV10, with Löwdin's projections of the states", "program": "our DFT code", "known_error": "In our tests on 61 crystals, our DFT code and VASP agreed within 0.05 eV on a centre and 1 point on a share nine times in ten, but another choice of orbitals often changes a share by 10 to 60% of itself, and typically moves a centre by 0.1 eV, or by 0.3 for an early metal's d and 0.7 for a metal's p."}, "notes": ["Our DFT code projects the states on free atoms' orbitals, made orthogonal by Löwdin's method, and our own script averages over energy, so counts and shares are approximate.", "A shell's centre is the mean energy of the middle 80% of its filled states, over all its element's atoms, and its marks are the means around their 10% and 90% points. Its count includes its share of the bonds, so a formally empty shell has one too.", "Energies are from the Fermi level, and states are counted down to −12 eV, or −17 for La 5d, As 4s, As 4p, P 3p and S 3p. A shell may have gaps between its marks, so its centre is a mean and needn't be a level. Weight in a distant band can pull a mark far out, and the centre too.", "Densities of states are of both spins, and are converged to about 5%, except beside narrow peaks and in dips. Those at the Fermi level are averaged over about 0.1 eV, so beside a steep edge they take in its tail.", "The rest of the states lies in shells that aren't named, such as most elements' outer s, or in no orbital, as between the atoms. Most metals' empty p shells aren't projected on, so their neighbours' counts and shares take in part of that weight.", "The d shell of La is wide enough to take in part of the neighbours' states, so its weight in the filled states and at the Fermi level can be too high.", "The f shell of La is empty in the free atom, so its count is mixed in from other states, and its weight in the filled states and at the Fermi level depends much on the projection."], "structure": {"cell": {"a": 18.535, "b": 4.248, "c": 8.509, "beta": 103.42}, "sites": [["La", "4i", 0.1649, 0, 0.5865], ["La", "4i", 0.1681, 0, 0.0799], ["La", "4i", 0.4994, 0, 0.2536], ["As", "2a", 0, 0, 0], ["P", "2c", 0, 0, 0.5], ["P", "4i", 0.3329, 0, 0.1686], ["S", "4i", 0.3318, 0, 0.6644]], "relaxed_in": "r²SCAN+rVV10", "starting_structure": "a calculated one from the Alexandria database"}, "values": {"filled_shells": {"La 5d": {"electrons_per_atom": 1.9, "centre_eV": null, "lower_mark_eV": null, "upper_mark_eV": -0.8}, "La 4f": {"electrons_per_atom": 0.2, "centre_eV": -2.3, "lower_mark_eV": -5.3, "upper_mark_eV": -0.5}, "As 4s": {"electrons_per_atom": 1.5, "centre_eV": -10.29, "lower_mark_eV": -10.5, "upper_mark_eV": -9.6}, "As 4p": {"electrons_per_atom": 3.8, "centre_eV": -2.29, "lower_mark_eV": -3.2, "upper_mark_eV": -1.6}, "P 3p": {"electrons_per_atom": 3.8, "centre_eV": -2.47, "lower_mark_eV": -3.3, "upper_mark_eV": -1.9}, "S 3p": {"electrons_per_atom": 4.6, "centre_eV": -4.26, "lower_mark_eV": -4.7, "upper_mark_eV": -3.2}}, "states_at_the_fermi_level_per_eV_per_atom": 0.31, "mean_states_per_eV_per_atom_in_ranges_from_the_fermi_level": {"−1.5 to 0 eV": 0.13, "−0.3 to 0 eV": 0.27, "0 to 0.3 eV": 0.34, "0 to 1.5 eV": 0.6}, "shares_at_the_fermi_level_percent": {"La 5d": 75, "La 4f": 11, "P 3p": 5, "S 3p": 3, "As 4p": 2, "the rest": 4}, "states_at_the_fermi_level_per_eV_per_atom_of_its_element": {"La 5d": 0.46, "La 4f": 0.067, "As 4s": 0.001, "As 4p": 0.084, "P 3p": 0.064, "S 3p": 0.046}}, "ground_state": {"method": "r²SCAN+rVV10", "program": "our DFT code", "energy_above_hull_meV_per_atom": 6, "magnetic_order": "none"}, "notes_on_the_results": {"notes": ["Part of La 5d lies far down, among the s bands, which pull its lower mark down to −8.7 eV, and can pull its centre too, which comes out at −3.14 eV, so neither is given as a value.", "Within 1.5 eV of the Fermi level the density of states, per eV and atom and averaged over about 0.1 eV, is highest (1.09) at the upper end of that range. Within 1.5 eV of the Fermi level it is lowest (0.024) at −1.05 eV."]}, "run_times": {"this_property": ["Our DFT code, r²SCAN+rVV10 single point with density of states (12 atoms, 405 k-points, 2,048-point k-mesh for the density of states): 2.0 min on 16 vCPUs (AMD EPYC)."]}}